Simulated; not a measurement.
{"formula": "K4IO5", "space_group": "I4", "property": "relaxed structure and formation energy", "method": {"name": "r²SCAN", "program": "dft", "known_error": "On oxides and halides in our tests, it missed measured formation enthalpies by 0.07 eV per atom and volumes by 1% on average. Its competing phases and elements may have used any of our builds. Put on one zero, their energies agreed within 0.13 meV per atom in nine of ten, but about one magnetic run in fifty ended in another state."}, "notes": ["A learned potential took the relaxation's first steps, and DFT finished it. No distortion of lower symmetry was looked for, except any that an order of spins or orbitals brings, so the crystal may be unstable against one.", "The values with spin–orbit coupling rest on a further run, with no atom moved and the spins started along c. All the others leave it out.", "The hull is built from a list of measured and predicted phases of these elements, in the same method. Most of those were relaxed by a learned potential and then loosely by DFT, which in a few left the potential's cell as it was.", "A label such as O1 counts that element's sites, in the structure's order.", "The formation energy is relative to bcc K, solid I₂ and O₂ molecules.", "Our list of phases has no other structure of this formula, so none was compared.", "Its gap is called direct or indirect in the zone of the magnetic cell, which is twice as large as the crystal's primitive cell and folds its bands.", "r²SCAN can choose the wrong magnetic order, or give one to a crystal that really has none."], "caution": "Some of these results are doubtful; see the notes after them.", "structure": {"cell": {"a": 8.022, "c": 5.549}, "sites": [["K", "8c", 0.089, 0.2975, 0], ["I", "2a", 0, 0, 0.485], ["O", "2a", 0, 0, 0.1536], ["O", "8c", 0.0759, 0.2316, 0.5051]], "relaxed_in": "r²SCAN", "before_relaxation": {"source": "a calculated one from the Alexandria database", "space_group": "I4", "cell": {"a": 8.267, "c": 5.593}, "sites": [["K", "8c", 0.1008, 0.2945, 0], ["I", "2a", 0, 0, 0.4793], ["O", "2a", 0, 0, 0.1457], ["O", "8c", 0.0713, 0.229, 0.5043]]}}, "values": {"formation_energy_eV_per_atom": -1.284, "energy_above_hull_meV_per_atom": 67, "cohesive_energy_eV_per_atom": 3.17, "band_gap_eV": 0.94, "gap_is_direct": false, "least_direct_gap_eV": 1.07, "density_g_per_cm3": 3.38, "volume_Å3_per_atom": 17.86, "magnetic_order": "antiferromagnetic", "kind_of_order_is_decided_in_this_method": false, "net_moment_μB_per_formula_unit": 0.0, "formation_energy_with_spin_orbit_eV_per_atom": -1.277, "band_gap_with_spin_orbit_eV": 0.93, "dimensions_of_bonding": 3, "is_polar": true, "nearest_neighbours_Å": {"I–O": 1.84, "K–O": 2.63}, "neighbours": {"K": "6 O at 2.63 to 3.04 Å", "I": "5 O (1 at 1.84 and 4 at 1.96 Å) [IO₅ square pyramid]", "O1": "1 I at 1.84 Å and 4 K at 2.63 Å", "O2": "1 I at 1.96 Å and 5 K at 2.66 to 3.04 Å"}, "shortest_distances_of_other_pairs_Å": {"K–K": 3.52}, "lowest_mixture_of_other_formulas": [{"formula": "K5IO6", "space_group": "C2/m", "share_of_atoms": 0.75, "formation_energy_eV_per_atom": -1.368, "structure_is_by_analogy": true}, {"formula": "K3IO5", "space_group": "P3_121", "share_of_atoms": 0.225, "formation_energy_eV_per_atom": -1.256, "structure_is_by_analogy": true}, {"formula": "KI", "space_group": "Fm-3m", "share_of_atoms": 0.025, "formation_energy_eV_per_atom": -1.71, "structure_is_from": "the Materials Project"}], "energy_above_that_mixture_meV_per_atom": 67}, "notes_on_the_results": {"notes": ["The relaxed crystal is itself among the listed phases, one from Alexandria.", "The magnetic order is undecided, since the lowest states are too close to rank with confidence.", "The gap depends on the order: in r²SCAN and on the same k-points, another state, with a net moment of 1.0 μB per formula unit, has a gap that is 0.29 eV narrower.", "Where a spin is spread over several atoms, as here, the gap in r²SCAN was typically about half of HSE06's in our tests."]}, "run_times": {"relaxation_and_ground_state": ["The learned potential PET-MAD, first guess at the structure, which DFT may not use (10 atoms): 10 s on 4 vCPUs (AMD EPYC).", "r²SCAN single point, 8 runs: from 9 s (10 atoms, 96 k-points, light settings) to 37 s (10 atoms, 256 k-points, spin-polarised) on 4 vCPUs (Intel Xeon), summing to 3.0 min.", "r²SCAN single point, 9 runs (spin-polarised): from 6 s (10 atoms, 96 k-points, light settings) to 49 s (40 atoms, 48 k-points, light settings) on 16 vCPUs, summing to 4.1 min.", "r²SCAN relaxation (10 atoms, 96 k-points, spin-polarised, 6 steps): 9 s on 16 vCPUs (Intel Xeon).", "r²SCAN single point with band energies, 3 runs (20 atoms, spin-polarised): from 24 s (50 k-points, bands at 12 k-points) to 95 s (128 k-points, bands at 110 k-points) on 16 vCPUs (Intel Xeon), summing to 2.7 min.", "r²SCAN+SOC single point with band energies (20 atoms, 50 k-points, bands at 12 k-points): 73 s on 16 vCPUs (Intel Xeon).", "Together these used 2.4 vCPU-hours."]}}